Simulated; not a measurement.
{"formula": "KZn3(CO3)4", "space_group": "R32", "property": "Bader charges", "method": {"name": "r²SCAN, with Bader's analysis of the density", "program": "our DFT code", "known_error": "In our tests on over 100 crystals, our DFT code's and VASP's mean charges of an element differed by 0.01 e in the median, and by about 0.3 e at most, in perchlorates, where our DFT code's match a calculation with all the electrons."}, "notes": ["A Bader charge is not an oxidation state: in a salt it's usually smaller, and in an alloy it also counts how the atoms share the space.", "Our own script averages the atoms' charges, and gives any maximum of the density on a bond between two like atoms of a non-metal or metalloid to those atoms.", "Electrons between the atoms, as in an electride, count as an atom's unless the density has a maximum there.", "The remaining notes are on the crystal's structure and ground state.", "Without a U, r²SCAN can turn an insulating oxide or halide with moments into a metal.", "r²SCAN can give a metal moments that are too large, or that the real one lacks, and can choose the wrong order."], "caution": "The crystal's structure or ground state is in some doubt; see the notes after the results.", "values": {"mean_charges_e": {"K": 0.87, "Zn": 1.5, "C": 2.4, "O": -1.24}, "mean_basin_volumes_Å3": {"K": 16.1, "Zn": 8.8, "C": 3.0, "O": 13.3}}, "structure": {"cell": {"a": 9.552, "c": 8.119}, "sites": [["K", "3a", 0, 0, 0], ["Zn", "9d", 0.5425, 0, 0], ["C", "3b", 0, 0, 0.5], ["C", "9e", 0.4567, 0, 0.5], ["O", "9e", 0.5933, 0, 0.5], ["O", "9e", 0.8656, 0, 0.5], ["O", "18f", 0.0042, 0.2074, 0.2041]], "relaxed_in": "r²SCAN", "starting_structure": "a calculated one from the Alexandria database"}, "ground_state": {"method": "r²SCAN", "program": "our DFT code", "energy_above_hull_meV_per_atom": 62, "magnetic_order": "ferromagnetic", "kind_of_order_is_decided_in_this_method": false}, "notes_on_the_results": {"notes": ["The remaining notes are on the crystal's structure and ground state.", "The magnetic order is undecided, since the lowest states are too close to rank with confidence.", "The ground state's Fermi level lies about 0.2 eV below a gap of about 4.8 eV, with 1 hole between them for every 20 atoms. A functional without exact exchange, or a high symmetry, can spread out a carrier that the real crystal traps."]}, "run_times": {"this_property": ["Our DFT code, r²SCAN single point with Bader charges (20 atoms, 448 k-points, spin-polarised): 87 s on 16 vCPUs (Intel Xeon)."]}}